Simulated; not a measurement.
{"material": "amorphous Si₆₂Mg₃₈ oxynitride with 55% N", "nominal_atomic_percent": {"Mg": 16.74, "N": 30.78, "O": 25.18, "Si": 27.31}, "how_its_cells_were_made": "The learned potential PET-MAD-S 1.6 cooled 6 melts of about 101 atoms (starting temperature 3500 to 4100 K) at 76 to 90 K/ps, with its pressure corrected to DFT's, to 45% of their starting temperature, and then to 300 K in a few ps. VASP, in r²SCAN+rVV10 without spin, then relaxed each glass's atoms and volume at 0 K. Springs kept the hot anions from pairing. So fast a quench leaves more disorder than a real glass has, and the composition may really crystallise or unmix.", "cells": 6, "density": {"method": "The volume that VASP's r²SCAN+rVV10 gave after the learned potential's quench.", "known_error": "It was 4% from the measured density (root mean square) in 45 oxide glasses and dense films.", "g_per_cm3": 2.91}, "thermal_conductivity": {"method": "Calculated by the harmonic theory of Allen and Feldman, in r²SCAN+rVV10 without spin, by our plane-wave PAW DFT code. That relaxed each cell's atoms again at its volume, to 0.003 eV/Å, and found its force constants by perturbation theory, at 500 eV and Γ. They were interpolated to 4×4×4 wavevectors, with the long-ranged forces of the Born charges. A mode's diffusivity sums its couplings to the others by the heat flux, and we gave that sum's delta function a Gaussian's standard deviation of 1.5 to 1.6 meV, which is four spacings of the lower half of the modes. The modes have Bose–Einstein statistics, and the structure is frozen at every temperature. Anharmonicity, the long free paths of sound waves, any electrons' heat and a film's interfaces are left out.", "known_error": "It usually reads low, and it failed its check on films. For about 55 bulk oxide glasses at room temperature, it gave a median 0.8 of the measured value, and 0.65 to 1.1 for eight in ten. About a quarter of those were measured as diffusivities, which we multiplied by our own heat capacities. For 19 oxide and nitride films the median was 0.8 too, but that range was 0.5 to 1.6, and it predicted the changes between one laboratory's films no better than assuming none. In–Zn and In–Ga–Zn oxides read 0.45 to 0.75, and no oxide of Hf or Zr could be checked. Other temperatures are nearly unchecked, and the cold values can be much lower still, as Si₃N₄'s was at 100 K.", "numerical_tests": "In tests on three to fourteen oxide cells each, other k-points, a higher cutoff or HSE06 moved the value at 300 K by under 2%. Twice the atoms moved Al₂O₃'s by 2%, and SiO₂'s by −1 ± 8%. VASP's force constants, with our own sum, agreed within 3% in two cells.", "cautions": ["Some of these results are doubtful; see the notes after them."], "at_300_k_w_per_m_k": 1.24, "its_standard_error_over_the_cells": 0.02, "by_cell_at_300_k_w_per_m_k": {"1": 1.18, "2": 1.24, "3": 1.23, "4": 1.31, "5": 1.23, "6": 1.25}, "thermal_diffusivity_at_300_k_mm2_per_s": 0.556, "by_temperature_w_per_m_k": {"100 K": 0.511, "150 K": 0.788, "200 K": 0.989, "250 K": 1.13, "300 K": 1.24, "400 K": 1.38, "500 K": 1.46, "600 K": 1.51}, "notes_on_the_results": {"cautions": ["In cell 4, some interpolated modes away from Γ are imaginary, and are left out.", "In cells 2 and 4, halving or doubling the Gaussian changes the value at 100 K by 11 to 14%."]}}, "minimum_thermal_conductivity": {"method": "Cahill and Pohl's formula, for comparison, with the speeds of sound from Voigt's averages of VASP's r²SCAN+rVV10 elastic constants. For those a learned potential proposed how the ions follow a strain.", "known_error": "For about 75 oxides and nitrides, the value at 300 K was a median 1.0 times the measured one, and 0.7 to 1.6 for eight in ten. Such cells' Young's moduli average about a fifth under the measured ones, so the speeds are probably a tenth low.", "longitudinal_and_transverse_speeds_km_per_s": [8.14, 4.65], "at_300_k_w_per_m_k": 1.4, "at_high_temperature_w_per_m_k": 1.9}, "thermodynamics": {"method": "Our harmonic sums over the same r²SCAN+rVV10 modes of our DFT code, at constant volume.", "known_error": "They weren't checked against measurements. They leave out anharmonicity, expansion, the glass transition and the configurational entropy.", "heat_capacity_j_per_g_k": {"100 K": 0.227, "150 K": 0.396, "200 K": 0.543, "250 K": 0.665, "300 K": 0.765, "400 K": 0.909, "500 K": 1.0, "600 K": 1.06}, "vibrational_entropy_at_300_k_j_per_k_and_mole_of_atoms": 12.9, "zero_point_energy_mev_per_atom": 97.8}, "vibrations": {"method": "Our sums over the same harmonic r²SCAN+rVV10 modes and Allen–Feldman diffusivities of our DFT code, with the cells pooled. A participation ratio is 1 where all atoms share a mode's energy equally.", "known_error": "They weren't checked against measurements. In four cells of various glasses, VASP's wavenumbers agreed within about 5 cm⁻¹ (root mean square). So small a cell describes the lowest band poorly, and overstates a localised mode's participation ratio.", "columns": ["per cent of the modes", "their mean diffusivity in mm²/s", "per cent of the conductivity at 300 K", "their mean participation ratio at Γ", "per cent of the infrared intensity at Γ, by the Born charges of every cell"], "by_wavenumber_per_cm": {"0 to 100": [2.4, 1.377, 9.5, 0.22, 0.4], "100 to 200": [10.7, 0.768, 23.0, 0.4, 1.9], "200 to 300": [14.1, 0.667, 24.4, 0.43, 3.1], "300 to 400": [14.0, 0.583, 19.0, 0.47, 5.0], "400 to 500": [12.8, 0.459, 11.8, 0.47, 8.9], "500 to 600": [10.0, 0.339, 5.8, 0.4, 9.5], "600 to 700": [7.3, 0.219, 2.2, 0.29, 6.4], "700 to 800": [6.7, 0.198, 1.5, 0.24, 12.6], "800 to 900": [6.9, 0.185, 1.1, 0.19, 18.0], "900 to 1000": [6.9, 0.214, 1.0, 0.18, 17.9], "1000 to 1100": [5.4, 0.229, 0.6, 0.15, 10.7], "1100 to 1200": [2.3, 0.189, 0.2, 0.06, 4.3], "1200 to 1300": [0.4, 0.047, 0.0, 0.02, 1.1], "1300 to 1400": [0.1, 0.014, 0.0, 0.02, 0.3]}}, "dielectric_response": {"method": "Perturbation theory in r²SCAN+rVV10 by our DFT code, on a shifted 2×2×2 mesh, with the ions' part from the harmonic modes at Γ. One soft mode can dominate that part in a cell, so these are medians over every cell.", "known_error": "These weren't themselves checked against measurements. In 356 oxide cells both constants were a median 2% above those of a method in VASP, whose static constant erred by about 25% against measured oxides. That one was 1.6 to 1.8 times too high for five of nine films with much La or Zr, and only 0.4 to 0.6 of the four highest measured constants, those of Nb₂O₅, SrTa₂O₆, LaLuO₃ and a bismuth borate.", "electronic_dielectric_constant": 3.39, "static_dielectric_constant": 9.79, "mean_born_charges_e": {"Mg": 2.06, "N": -2.29, "O": -1.94, "Si": 3.1}}, "run_times": ["r²SCAN+rVV10 relaxation, perturbation theory with a field and Allen–Feldman sums in our DFT code, 6 runs (98 to 104 atoms): 345 to 422 s each on 16 vCPUs (AMD EPYC)."]}